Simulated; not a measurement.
{"formula": "GdInI", "space_group": "P-3m1", "property": "electric field gradients and quadrupole couplings", "method": {"name": "r²SCAN+rVV10", "program": "dft", "known_error": "In our tests on 74 crystals, none a known magnet or with a U, 83 quadrupole couplings lay typically 10% from the measured ones, but small ones can be far off, and in four salts with nearly degenerate d orbitals Fe's Mössbauer splittings were mostly 1.6 to 3 times too large."}, "notes": ["The gradients are for atoms at rest. Vzz is the tensor's principal value of largest size. A coupling is the size of eQVzz/h, for the isotope's tabulated quadrupole moment Q (Stone, IAEA, INDC(NDS)-0833, 2021).", "Spin–orbit coupling is left out, which can move the gradients at and beside Gd, In and I. In our tests it moved some heavy elements' by next to nothing, and Bi's in Bi₂Se₃ by over half.", "The gradient at Gd is less sure than the known error says: in our tests on three metals, Gd's was 0.4 to 1.6 times the measured one.", "The gradients are those of the magnetic state, whose order, uneven filling of the orbitals or slight distortion can give a site a gradient or an asymmetry that the structure's symmetry forbids. Where it makes a site's atoms differ, the largest is given. An NQR line leaves out the hyperfine field of that order, which would split it.", "The remaining notes are on the crystal's structure and ground state.", "r²SCAN+rVV10 can choose the wrong magnetic order, or give one to a crystal that really has none."], "caution": "The crystal's structure or ground state is in some doubt; see the notes after the results.", "values": {"sites": {"Gd": {"Vzz_1e21_V_per_m2": 2.7, "asymmetry": 0.07, "isotope": "155Gd", "quadrupole_coupling_size_MHz": 82.8, "highest_NQR_line_MHz": 41.4}, "In": {"Vzz_1e21_V_per_m2": -0.7, "asymmetry": 0.47, "isotope": "115In", "quadrupole_coupling_size_MHz": 13.1, "highest_NQR_line_MHz": 2.14}, "I": {"Vzz_1e21_V_per_m2": -5.21, "asymmetry": 0.02, "Vzz_axis": "along c", "isotope": "127I", "quadrupole_coupling_size_MHz": 86.7, "highest_NQR_line_MHz": 26.0}}}, "structure": {"cell": {"a": 4.495, "c": 11.423}, "sites": [["Gd", "2c", 0, 0, 0.1898], ["In", "2d", "1/3", "2/3", 0.0421], ["I", "2d", "1/3", "2/3", 0.6453]], "relaxed_in": "r²SCAN+rVV10", "starting_structure": "a calculated one, made by putting other elements into a structure from the Materials Project or the Crystallography Open Database and relaxing it with the learned potential PET-OMat"}, "ground_state": {"method": "r²SCAN+rVV10", "program": "dft", "energy_above_hull_meV_per_atom": 33, "magnetic_order": "antiferromagnetic"}, "notes_on_the_results": {"notes": ["By Löwdin's projections, I's p orbital along the axis of Vzz holds 1.77 electrons, and the two across it 1.74 each on average. These counts move charge from anions to cations, so they compare only between sites with like neighbours, and to about 0.03 electron. In our tests an imbalance of under 0.2 electron followed the gradient poorly.", "The remaining notes are on the crystal's structure and ground state.", "A non-collinear magnetic order, of which none was calculated, is likely to be lower.", "In r²SCAN+rVV10, a gap as narrow as this crystal's is often half the real one, or less."]}, "run_times": {"this_property": ["r²SCAN+rVV10 single point with electric field gradients (12 atoms, 288 k-points, spin-polarised): 1.8 min on 16 vCPUs (Intel Xeon).", "r²SCAN+rVV10 single point (12 atoms, 288 k-points, spin-polarised): 2.3 min on 16 vCPUs (Intel Xeon).", "Together these used 65 vCPU-minutes."]}}